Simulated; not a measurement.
{"property": "hyperfine couplings of a paramagnetic defect, as ESR and ENDOR would see them", "host": "monoclinic HfO₂", "formula": "HfO2", "defect": "Li on a site of Hf", "symbol": "Li_Hf", "charge": -2, "spin_S": "1/2", "method": "Every coupling is calculated by DFT, and not measured, in the plane-wave PAW program VASP 6.6.1 (a patched build), with the tensors as in Szász, Hornos, Marsman and Gali (Phys. Rev. B 88, 075202). Each is under its method's name: the screened hybrid HSE06; DD-PBE0, an unscreened hybrid with a share of 1/ε∞ = 0.22 of exact exchange (with ε∞ from r²SCAN in our DFT code); the meta-GGA r²SCAN; or the GGA PBEsol. With less exact exchange a trapped carrier tends to spread further. The cell has 144 sites, on r²SCAN's lattice from our DFT code, with the Γ point alone, a cutoff of 435 eV and the PAW files Hf_sv, Li_sv_GW and O. The starting structure and the spin came from an earlier search over sites, shapes and spins, in r²SCAN and HSE06 in our DFT code. HSE06 relaxed it at that spin, aiming at forces under 0.05 eV/Å. Each method was then made self-consistent at that one structure and spin, from HSE06's orbitals. The contact term includes VASP's perturbative term for the core's polarisation at O, which VASP finds with a GGA's potential in every method. It leaves out the frozen core's polarisation at Hf. No quadrupole coupling is given for Hf, as the field gradient there depends too much on the PAW file or on spin–orbit coupling. The calculation is scalar-relativistic, with no spin–orbit coupling, and so has no g shift and no orbital term. It has no vibrations either. Nuclear spins, moments and abundances are from EasySpin's table, after Stone (IAEA INDC(NDS)-0658 and 0650).", "lab_check": "For nuclei other than transition-metal guests' own, the method passed its check against 73 measured couplings of 45 centres: HSE06's median error in a coupling's size was 7%, with 65 within 30%. DD-PBE0's was 7%, r²SCAN's 10% and PBEsol's 19%. HSE06's median error in 16 measured quadrupole couplings' sizes was 8%, and 58 of 71 centres had the point group of their source's model. Signs weren't checked, and many of the measured values were read from abstracts or from others' tables. Another 8 measured centres have no finished calculation.", "known_error": "In tests in HSE06 on a few centres, the largest coupling of the atom with the most spin changed by up to 7% in a cell twice as large (5 centres, in SiC, AlN, Si₃N₄ and HfO₂), by up to 3% with a higher cutoff and finer grids (9 centres), and by under 1% when relaxed further (10). In the first two of those tests, weaker couplings changed by up to 11% and 6%. All of those were at the Γ point. For five more centres in smaller cells of InGaZnO₄, In₂O₃ and ZnO, three of them at a mean-value point, the higher cutoff and finer grids changed none by over 4%. In narrower gaps the spin reaches further, and the errors are larger: for Se⁺ in Si, in PBEsol, 512 sites on a mesh changed the nearest Si's coupling by about 20%, and a weaker one by over a factor of two. Each PAW file was tested on a few small radicals or free ions, against all-electron X2C in PySCF in the same functional, with the coupling's operator by our own code. Each isotope below has VASP's error in a for the worst test with s-like spin, and for the worst with pure p or d spin, whose a comes from polarisation alone, where there was such a test. Those errors are percentages of the all-electron HSE06 value, and a positive one lies on the side away from zero. With p or d spin, much of r²SCAN's and PBEsol's difference from HSE06 in a is this error in the core's treatment, so b and the atoms' spins compare the functionals more fairly. The field gradients weren't tested in that way. Quadrupole couplings of B, Zn, Ga, Ge and In may be somewhat off. Searching 47 defects again, with three times the random moves, found a state that was over 0.1 eV lower at 5 of their 154 stable charges (3%), all in oxides.", "definitions": "Couplings are for H = S·A·I, with the state's whole spin S, and include the sign of the isotope's magnetic moment. The isotropic part a is the contact term. The axial part b is half of the dipolar principal value of largest size, so an axial tensor has a + 2b along its axis and a − b across it. At g = 2, 28.0 MHz splits a line by 1 mT. Vzz is the electric field gradient's principal value of largest size, and η is |Vxx − Vyy|/|Vzz|. In the methods other than HSE06, b and Vzz are from the principal values whose axes lie nearest to HSE06's. An atom's spin is the net spin, in electrons, of all the space that is nearer to it than to any other atom, so a vacancy's is shared among its neighbours. The parts by angular momentum are those within its PAW sphere, which misses much of a diffuse orbital and can take in some of a neighbour's. Places are in Å from the defect's middle. They and the axes are in the Cartesian frame of the primitive cell below. A small v is a vacancy.", "notes": ["In the search this charge was never the lowest, at any Fermi level in the gap, so it would be seen only out of equilibrium, as after light or irradiation.", "The quadrupole coupling of Li may be somewhat too large. "], "structure_in_HSE06": {"in_words": "One Li lies on a 7-fold site of Hf, with 6 O at 1.93 to 2.48 Å.", "atoms_as_element_x_y_z_spin": ["Li 0.00 0.00 0.00 0.00", "O 1.71 0.88 0.13 0.02", "O 0.65 -0.91 1.82 0.01", "O 1.09 -1.68 -0.86 0.89", "O -1.27 1.42 1.09 0.00", "O -0.81 1.32 -1.66 0.00", "O -1.81 -1.41 0.93 0.00", "O -1.32 -1.38 -1.92 0.00"]}, "spin_on_all_atoms_by_element": {"HSE06": {"Hf": -0.03, "Li": 0.0, "O": 1.03}, "DD-PBE0": {"Hf": -0.03, "Li": 0.0, "O": 1.03}, "r²SCAN": {"Hf": -0.03, "Li": 0.0, "O": 1.03}, "PBEsol": {"Hf": -0.03, "Li": 0.0, "O": 1.03}}, "isotopes": {"⁷Li": {"I": "3/2", "γ/2π_MHz/T": 16.548, "Q_barn": -0.04, "natural_abundance_percent": 92.41, "tests_on_radicals": {"with s-like spin": {"all_electron_a_in_HSE06_MHz": 385, "VASP's_error_percent": {"HSE06": -5, "r²SCAN": -7, "PBEsol": -4}}}}, "¹⁷O": {"I": "5/2", "γ/2π_MHz/T": -5.774, "Q_barn": -0.0256, "natural_abundance_percent": 0.038, "tests_on_radicals": {"with s-like spin": {"all_electron_a_in_HSE06_MHz": -275, "VASP's_error_percent": {"HSE06": 3, "r²SCAN": 15, "PBEsol": 6}}, "with pure p spin": {"all_electron_a_in_HSE06_MHz": -58.8, "VASP's_error_percent": {"HSE06": 5, "r²SCAN": 69, "PBEsol": 19}}, "VASP's_error_in_b_in_HSE06_percent": 2}}, "¹⁷⁷Hf": {"I": "7/2", "γ/2π_MHz/T": 1.728, "Q_barn": 3.37, "natural_abundance_percent": 18.6, "tests_on_radicals": {"with pure d spin": "none", "with s-like spin": {"all_electron_a_in_HSE06_MHz": 511, "VASP's_error_percent": {"HSE06": 10, "r²SCAN": 10, "PBEsol": 12}}, "VASP's_error_in_b_in_HSE06_percent": -7}}}, "about_the_shells": "No symmetry was imposed on the runs. The approximate point group has those of the crystal's operations that keep the nearby atoms within 0.07 Å (0.2 Å in a flexible network, if its bonds match), and the main spins and their couplings within 15%, in HSE06 or on a mesh if one was run. Spins and tensors are averaged over it, since the supercell and its k-point often have less symmetry than the defect. Where they split like nuclei by more than that, the group found is too low. A shell is the nuclei of one element that lie about as far from the defect's middle and whose principal values match within about 5% of the largest, by symmetry or by chance. Its values are their mean, and its place, neighbours and axis are those of one of them. Only the defect's own atoms, those with the most spin and the most strongly coupled are given, and none that lies nearly as close to the defect's image in the next cell. The values are for one frozen structure, whose spin can be gathered on fewer atoms than ESR finds. A real centre that hops or tunnels between like distortions shows their average, and one on another of the host's sites may differ.", "approximate_point_group": "C1", "shells": [{"nucleus": "⁷Li", "count": 1, "role": "the defect's own", "place_Å": "0.00 0.00 0.00", "from_the_nearest_atom_with_the_most_spin_Å": 2.18, "neighbours": "5 O at 1.93 to 2.27 Å", "spin_on_each_atom": {"HSE06": -0.003, "DD-PBE0": -0.003, "r²SCAN": -0.004, "PBEsol": -0.003}, "isotropic_a_MHz": {"HSE06": -1.69, "DD-PBE0": -1.69, "PBEsol": -1.55}, "axial_b_MHz": {"HSE06": 2.16, "DD-PBE0": 2.13, "r²SCAN": 1.93, "PBEsol": 1.47}, "principal_values_in_HSE06_MHz": [-4.01, -3.69, 2.63], "axis_of_b_in_HSE06": "-0.51 0.76 0.40", "quadrupole_coupling_eQVzz/h_MHz": {"HSE06": -0.08, "DD-PBE0": -0.08, "r²SCAN": -0.08, "PBEsol": -0.08}}, {"nucleus": "¹⁷O", "count": 1, "role": "the one with the most spin in HSE06", "place_Å": "1.09 -1.68 -0.86", "neighbours": "2 Hf at 2.14 to 2.21 Å and 1 Li at 2.18 Å", "spin_on_each_atom": {"HSE06": 0.89, "DD-PBE0": 0.879, "r²SCAN": 0.818, "PBEsol": 0.655}, "spin_in_its_sphere_in_HSE06": {"s": 0.012, "p": 0.695}, "isotropic_a_MHz": {"HSE06": -41.7, "DD-PBE0": -39.9, "r²SCAN": -91.2, "PBEsol": -21.0}, "core's_part_of_a_in_HSE06_MHz": 110, "axial_b_MHz": {"HSE06": -130, "DD-PBE0": -128, "r²SCAN": -121, "PBEsol": -94.9}, "principal_values_in_HSE06_MHz": [-301, 88.3, 87.6], "axis_of_b_in_HSE06": "0.51 0.69 -0.52", "quadrupole_coupling_eQVzz/h_MHz": {"HSE06": -15.6, "DD-PBE0": -15.4, "r²SCAN": -14.3, "PBEsol": -10.9}, "η_in_HSE06": 0.1}, {"nucleus": "¹⁷⁷Hf", "count": 1, "place_Å": "2.87 -2.85 -0.59", "from_the_nearest_atom_with_the_most_spin_Å": 2.14, "neighbours": "7 O at 2.03 to 2.22 Å", "spin_on_each_atom": {"HSE06": -0.012, "DD-PBE0": -0.012, "r²SCAN": -0.014, "PBEsol": -0.012}, "spin_in_its_sphere_in_HSE06": {"s": -0.001, "p": -0.001, "d": -0.013}, "isotropic_a_MHz": {"HSE06": -21.4, "DD-PBE0": -21.0, "r²SCAN": -21.7, "PBEsol": -17.5}, "axial_b_MHz": {"HSE06": -0.91, "DD-PBE0": -0.88, "r²SCAN": -0.84, "PBEsol": -0.57}, "principal_values_in_HSE06_MHz": [-23.2, -20.8, -20.3], "axis_of_b_in_HSE06": "0.82 -0.58 -0.04"}, {"nucleus": "¹⁷O", "count": 1, "place_Å": "1.50 -0.87 -3.44", "from_the_nearest_atom_with_the_most_spin_Å": 2.73, "neighbours": "3 Hf at 2.04 to 2.18 Å", "spin_on_each_atom": {"HSE06": 0.037, "DD-PBE0": 0.039, "r²SCAN": 0.049, "PBEsol": 0.064}, "spin_in_its_sphere_in_HSE06": {"s": 0.001, "p": 0.034}, "isotropic_a_MHz": {"HSE06": -9.44, "DD-PBE0": -9.2, "r²SCAN": -11.9, "PBEsol": -7.06}, "core's_part_of_a_in_HSE06_MHz": 5.5, "axial_b_MHz": {"HSE06": -6.75, "DD-PBE0": -7.08, "r²SCAN": -8.65, "PBEsol": -10.3}, "principal_values_in_HSE06_MHz": [-22.9, -2.86, -2.51], "axis_of_b_in_HSE06": "-0.17 0.04 0.98", "quadrupole_coupling_eQVzz/h_MHz": {"HSE06": 1.25, "DD-PBE0": 1.22, "r²SCAN": 1.14, "PBEsol": 1.09}, "η_in_HSE06": 0.83}, {"nucleus": "¹⁷O", "count": 1, "place_Å": "1.59 -4.24 0.14", "from_the_nearest_atom_with_the_most_spin_Å": 2.8, "neighbours": "3 Hf at 2.03 to 2.16 Å", "spin_on_each_atom": {"HSE06": 0.035, "DD-PBE0": 0.038, "r²SCAN": 0.048, "PBEsol": 0.062}, "spin_in_its_sphere_in_HSE06": {"s": 0.001, "p": 0.032}, "isotropic_a_MHz": {"HSE06": -6.9, "DD-PBE0": -6.66, "r²SCAN": -9.34, "PBEsol": -4.71}, "core's_part_of_a_in_HSE06_MHz": 5.32, "axial_b_MHz": {"HSE06": -6.48, "DD-PBE0": -6.83, "r²SCAN": -8.37, "PBEsol": -10.1}, "principal_values_in_HSE06_MHz": [-19.9, -0.59, -0.24], "axis_of_b_in_HSE06": "-0.44 0.90 -0.03", "quadrupole_coupling_eQVzz/h_MHz": {"HSE06": -0.99, "DD-PBE0": -0.99, "r²SCAN": -1.05, "PBEsol": -1.1}, "η_in_HSE06": 0.54}, {"nucleus": "¹⁷⁷Hf", "count": 1, "place_Å": "0.27 -2.37 -2.79", "from_the_nearest_atom_with_the_most_spin_Å": 2.21, "neighbours": "7 O at 2.04 to 2.22 Å", "spin_on_each_atom": {"HSE06": -0.011, "DD-PBE0": -0.011, "r²SCAN": -0.012, "PBEsol": -0.011}, "spin_in_its_sphere_in_HSE06": {"p": -0.001, "d": -0.012}, "isotropic_a_MHz": {"HSE06": -17.7, "DD-PBE0": -17.3, "r²SCAN": -18.0, "PBEsol": -15.1}, "axial_b_MHz": {"HSE06": -0.75, "DD-PBE0": -0.73, "r²SCAN": -0.71, "PBEsol": -0.48}, "principal_values_in_HSE06_MHz": [-19.2, -17.3, -16.6], "axis_of_b_in_HSE06": "0.34 0.42 0.84"}, {"nucleus": "¹⁷O", "count": 1, "place_Å": "1.71 0.88 0.13", "from_the_nearest_atom_with_the_most_spin_Å": 2.81, "neighbours": "1 Li at 1.93 Å and 2 Hf at 1.95 to 2.02 Å", "spin_on_each_atom": {"HSE06": 0.016, "DD-PBE0": 0.018, "r²SCAN": 0.028, "PBEsol": 0.049}, "spin_in_its_sphere_in_HSE06": {"s": 0.001, "p": 0.014}, "isotropic_a_MHz": {"HSE06": -4.95, "DD-PBE0": -5.06, "r²SCAN": -7.48, "PBEsol": -6.42}, "core's_part_of_a_in_HSE06_MHz": 2.29, "axial_b_MHz": {"HSE06": -3.06, "DD-PBE0": -3.33, "r²SCAN": -4.94, "PBEsol": -7.64}, "principal_values_in_HSE06_MHz": [-11.1, -1.9, -1.87], "axis_of_b_in_HSE06": "0.15 0.83 0.54", "quadrupole_coupling_eQVzz/h_MHz": {"HSE06": 1.4, "DD-PBE0": 1.4, "r²SCAN": 1.49, "PBEsol": 1.49}, "η_in_HSE06": 0.64}, {"nucleus": "¹⁷⁷Hf", "count": 1, "place_Å": "0.76 -0.21 -5.38", "from_the_nearest_atom_with_the_most_spin_Å": 4.76, "neighbours": "7 O at 2.04 to 2.26 Å", "spin_on_each_atom": {"HSE06": 0.001, "DD-PBE0": 0.001, "r²SCAN": 0.001, "PBEsol": 0.001}, "spin_in_its_sphere_in_HSE06": {"d": 0.001}, "isotropic_a_MHz": {"HSE06": 0.88, "DD-PBE0": 0.89, "r²SCAN": 0.85, "PBEsol": -0.15}, "axial_b_MHz": {"HSE06": 0.53, "DD-PBE0": 0.55, "r²SCAN": 0.64, "PBEsol": 0.69}, "principal_values_in_HSE06_MHz": [1.94, 0.38, 0.34], "axis_of_b_in_HSE06": "0.43 -0.41 0.81"}], "agreement_between_methods": {"about": "Each is against HSE06. The overlap is 1 − Σ|s − s′|/Σ(|s| + |s′|) over all atoms, and is 1 where their spins are the same. The counts and the mean are over the shells above that have a principal value of 5 MHz or more in HSE06, and the mean is of the changes' sizes, in the principal value whose axis lies nearest to that of HSE06's largest. DD-PBE0 has nearly HSE06's share of exact exchange in this host, so their agreement is little test.", "DD-PBE0": {"overlap_of_the_atoms'_spins": 0.99, "shells_with_the_same_sign_of_a": "6 of 6", "same_strongest_shell": true, "mean_change_in_the_largest_principal_value_percent": 3}, "r²SCAN": {"overlap_of_the_atoms'_spins": 0.93, "shells_with_the_same_sign_of_a": "6 of 6", "same_strongest_shell": true, "mean_change_in_the_largest_principal_value_percent": 21}, "PBEsol": {"overlap_of_the_atoms'_spins": 0.77, "shells_with_the_same_sign_of_a": "6 of 6", "same_strongest_shell": true, "mean_change_in_the_largest_principal_value_percent": 35}}, "host_crystal": {"space_group": "P2_1/c", "primitive_cell_Å": ["5.1136 0.0000 -0.0068", "0.0000 5.1816 0.0000", "-0.8647 0.0000 5.2237"], "supercell_matrix": [[-1, 2, -1], [1, 2, 1], [2, -1, -1]], "nearest_image_Å": 12.4}, "run_times": ["a rough start in PBEsol or PBEsol+U, an HSE06 relaxation, and the couplings in HSE06 and then in the three other methods, in VASP (144 atoms): 9,535 s on 16 vCPUs (AMD EPYC)."]}